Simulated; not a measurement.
{"material": "amorphous Al₆₂Ba₃₈ oxynitride with 35% N", "family": "amorphous high-κ oxides", "design": {"base": "Al", "second": "Ba", "second_percent": 38, "third": null, "third_percent": 0, "fourth": null, "fourth_percent": 0, "nitrogen": 35}, "nominal_atomic_percent": {"Al": 29.32, "Ba": 17.97, "N": 18.45, "O": 34.27}, "method": "The learned potential PET-MAD-S 1.6 cooled 6 melts of about 100 atoms (starting temperature 3700 to 4200 K) at 81 to 93 K/ps, with its pressure corrected to DFT's, to 45% of their starting temperature, and then to 300 K in a few ps. r²SCAN+rVV10 then relaxed each glass's atoms and volume at 0 K. Springs kept the hot anions from pairing. So fast a quench leaves more disorder than a real glass has, and the composition may really crystallise or unmix. VASP then calculated the cells in r²SCAN+rVV10 at one k-point, without spin. A cell counts as relaxed if no force is over 0.15 eV/Å. A learned potential proposes how the ions follow a strain or a field, and directions in which it slides are pinned. That can leave one cell's modulus a fifth too high. The moduli are Voigt's averages, an upper bound. Neighbours are counted within 1.32 times the cation's usual distance to its three nearest anions, and their means are over the cations. The mean bond length averages each kind of bond's median. The formation energy is from the elements' crystals and molecules, whose runs had their own cutoff and k-meshes, with no correction. The electrons' responses are plain r²SCAN's. The spectrum is of independent electrons on a finer mesh, with the empty bands raised by HSE06's shift. Tauc's line is fitted where α is 30,000 to 200,000 per cm, and no gap is given where it ends well below the cells' lowest transitions. The index is at 633 nm, from ε∞ in a finite field, with that spectrum's dispersion.", "check_against_measurements": {"summary": "Against measurements on dense films and bulk glasses of oxides and oxynitrides, this method's mean error, and its root-mean-square error in a change, were: density 1% low and 5% (45 cases); Young's modulus 18% low and 21% (29 cases); index 1% high and 3% (34 cases); dielectric constant κ 3% low and 37% (76 cases); Tauc gap 13% low and 23% (31 cases, and 1 with no value). Over amorphous materials of all sorts, they were 1% high and 2% for 50 bond lengths, and 1% high and 13% for 53 coordination numbers. No formation energy or thermal conductivity was compared.", "properties": {"density": {"bar": "met", "least_change_taken_as_resolved": "12%"}, "Young's modulus": {"bar": "missed, with an error in a change of 21% (23% among films), against a bar of 11% and 64% for predicting no change", "least_change_taken_as_resolved": "26%"}, "refractive index": {"bar": "missed, with an error in a change of 4.1% among films, against a bar of 3.5% and 19% for predicting no change", "least_change_taken_as_resolved": "7%"}, "dielectric constant κ": {"bar": "missed, with an error in a change of 37% (45% among films), against a bar of 15% and 90% for predicting no change", "least_change_taken_as_resolved": "57%"}, "Tauc gap": {"bar": "missed, with an error in a change of 23%, against a bar of 9% and 39% for predicting no change", "least_change_taken_as_resolved": "26%"}, "mean bond length": {"bar": "missed, with an error in a change of 2.7% among films, against a bar of 2% and 22% for predicting no change", "least_change_taken_as_resolved": "4%"}, "mean coordination number": {"bar": "missed, with an error in a change of 13% (15% among films), against a bar of 10% and 69% for predicting no change", "least_change_taken_as_resolved": "17%"}}}, "density_g_per_cm3": {"mean": 4.31, "standard_error": 0.024, "cells": 6}, "youngs_modulus_gpa": {"mean": 88.838, "standard_error": 4.672, "cells": 6}, "refractive_index": {"mean": 1.92, "standard_error": 0.003, "cells": 4}, "static_dielectric_constant": {"mean": 12.115, "standard_error": 0.159, "cells": 4}, "tauc_gap_ev": {"mean": 3.591, "standard_error": 0.059, "cells": 4}, "mean_coordination": {"mean": 5.098, "standard_error": 0.022, "cells": 6}, "mean_bond_length_angstrom": {"mean": 2.34, "standard_error": 0.01, "cells": 6}, "formation_energy_ev_per_atom": {"mean": -2.468, "standard_error": 0.008, "cells": 6}, "reuss_lower_bound_on_youngs_modulus_gpa": 84.68, "neighbours": {"Al": {"N": {"number": 1.814, "median_distance_angstrom": 1.861}, "O": {"number": 2.181, "median_distance_angstrom": 1.792}}, "Ba": {"N": {"number": 1.972, "median_distance_angstrom": 2.932}, "O": {"number": 4.935, "median_distance_angstrom": 2.79}}, "N": {"Al": {"number": 2.892, "median_distance_angstrom": 1.861}, "Ba": {"number": 1.919, "median_distance_angstrom": 2.932}}, "O": {"Al": {"number": 1.865, "median_distance_angstrom": 1.792}, "Ba": {"number": 2.575, "median_distance_angstrom": 2.79}}}, "spectrum": {"note": "Near and below the gap it includes the defect states that so fast a quench leaves.", "photon_energy_ev": [2.6, 3.1, 3.6, 4.1, 4.6, 5.1, 5.6, 6.1, 6.6], "epsilon_2": [0.0, 0.012, 0.046, 0.176, 0.471, 0.91, 1.394, 1.832, 2.476]}, "notes_on_the_results": {"remarks": ["HSE06's highest filled and lowest empty levels at Γ, which may be a defect's, lie 3.04, 2.80, 3.09, 3.03 eV apart in the cells. It puts the six levels on each side of the gap 0.83 eV further apart, on average, than r²SCAN does.", "Tauc's line is fitted to the cells' mean r²SCAN spectrum of independent electrons, raised by that much, where α is 30,000 to 200,000 cm⁻¹. α first reaches 10,000 cm⁻¹ at 3.90 eV and 100,000 cm⁻¹ at 5.05 eV.", "The cells' own indices are 1.919, 1.919, 1.927, 1.916, and those cells' mean density is 4.338 g/cm³."]}, "run_times": ["melt and quench on the learned potential PET-MAD-S 1.6 (with VASP's single points, to correct its pressure), 6 runs (97 to 104 atoms): 5,938 to 6,591 s each on 4 vCPUs (AMD EPYC).", "r²SCAN+rVV10 relaxation in VASP, 6 runs (97 to 104 atoms): 393 to 1,399 s each on 16 vCPUs (AMD EPYC).", "r²SCAN response to a field in VASP, 4 runs (97 to 104 atoms): 1,141 to 2,497 s each on 16 vCPUs (AMD EPYC).", "r²SCAN+rVV10 force constants in VASP, 4 runs (97 to 104 atoms): 514 to 788 s each on 16 vCPUs (AMD EPYC, Intel Xeon).", "r²SCAN+rVV10 elastic constants in VASP, 6 runs (97 to 104 atoms): 823 to 1,585 s each on 16 vCPUs (AMD EPYC).", "HSE06 levels in VASP, 4 runs (97 to 104 atoms): 179 to 291 s each on 16 vCPUs (AMD EPYC).", "r²SCAN optical spectrum in VASP, 4 runs (97 to 104 atoms): 665 to 1,228 s each on 16 vCPUs (AMD EPYC, Intel Xeon)."]}